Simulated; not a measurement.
{"formula": "SrGeF", "space_group": "R-3m", "property": "elastic stiffness", "method": {"name": "r²SCAN, from the stresses under strains of about 1% with the atoms relaxed, at 0 K", "program": "dft", "known_error": "In our tests of r²SCAN on semiconductors and insulators without moments, the bulk modulus was typically 6% from the measured one (167 crystals), and the shear modulus 4%, mostly too high (57)."}, "notes": ["The constants are the independent ones, in Voigt's notation, with x along a and y in the plane of a and b.", "The first three moduli are a polycrystal's, as Hill's means of Reuss's and Voigt's bounds, and they give the sound speeds and the Debye temperature. The hydrostatic bulk modulus is a single crystal's, in the limit of zero pressure. The minimum conductivity is Cahill's estimate of what vibrations alone would carry in the same solid fully disordered, at high temperature, and isn't the crystal's.", "An elastically stable crystal can still have unstable vibrations."], "values": {"bulk_modulus_GPa": 60.1, "shear_modulus_GPa": 38.2, "young_modulus_GPa": 94.6, "poisson_ratio": 0.24, "elastically_stable": true, "elastic_constants_GPa": {"C11": 115, "C12": 39.5, "C13": 33.3, "C33": 101, "C44": 41.4, "C14": 8.9}, "density_g_per_cm3": 4.76, "hydrostatic_bulk_modulus_GPa": 59.9, "bulk_modulus_bounds_GPa": [59.9, 60.3], "shear_modulus_bounds_GPa": [37.4, 39.1], "universal_anisotropy_index": 0.24, "bulk_over_shear_modulus": 1.57, "young_moduli_along_x_y_z_GPa": [93.1, 93.1, 86.4], "linear_compressibilities_along_x_y_z_per_TPa": [5.05, 5.05, 6.59], "longitudinal_sound_speed_km_per_s": 4.83, "transverse_sound_speed_km_per_s": 2.83, "mean_sound_speed_km_per_s": 3.14, "debye_temperature_K": 340, "minimum_lattice_thermal_conductivity_W_per_m_K": 0.77}, "structure": {"cell": {"a": 4.085, "c": 25.956}, "sites": [["Sr", "6c", 0, 0, 0.1017], ["Ge", "6c", 0, 0, 0.3528], ["F", "6c", 0, 0, 0.1978]], "relaxed_in": "r²SCAN", "starting_structure": "a calculated one from the Alexandria database"}, "ground_state": {"method": "r²SCAN", "program": "dft", "energy_above_hull_meV_per_atom": 32, "magnetic_order": "none"}, "notes_on_the_results": {"notes": ["The remaining notes are on the crystal's structure and ground state.", "At its size, the gap in r²SCAN is typically 20 to 40% too narrow, by our tests, and can be under half the real one."]}, "run_times": {"this_property": ["r²SCAN relaxation in a fixed cell for the elastic constants, 4 runs (6 atoms, 400 k-points, 4 steps): 10 to 14 s each on 16 vCPUs (AMD EPYC), summing to 50 s."]}}